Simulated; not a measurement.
{"material": "amorphous SiO₂/largely crystalline HfO₂ with an oxide layer of 50% Ca and 50% U", "family": "dipole layers between amorphous silica and largely crystalline hafnia", "design": {"dopant": "U", "codopant": "Ca", "share": 50}, "added_cations_1e14_per_cm2": {"Ca": 3.63, "U": 3.63}, "method": "Learned potentials made this structure. NEP89 quenched the two films, and PET-MAD relaxed them, and then, with every mass set to 25 u, melted the middle of the stack at 5000 K, held it at 3200 K for 4.5 ps, cooled it to 1400 K in 9 ps and then to 100 K, and relaxed it. r²SCAN at 500 eV (PAW, Γ point, dipole correction) then relaxed it for up to 12 steps, towards 0.12 eV/Å. Atoms tagged 0 stayed where the potentials put them, and those tagged 2 moved as one body. The undoped stacks' and crystalline oxides' values were calculated beforehand in the DFT code, with the same PAW files. A threshold shift is the vacuum step of a blank, which is the same stack with a layer of HfO₂, less this stack's.", "check_against_measurements": "This method missed its check: for six elements, differences between mean shifts were 0.32 V off, where 0.25 was allowed and predicting no change gives 0.44. That supports a large change's direction, and not its size. The other quantities are unchecked. No measured shift was compared for Ca. No measured shift was compared for U.", "limits": "There is no silicon channel, gate metal or fixed charge, and the layer was put at the interface by hand. The potentials have no explicit long-range electrostatics. PET-MAD's energies favour large dipoles more than r²SCAN's do, so it probably exaggerates differences between layers. The slab's free faces can set its gap. The melt's height is fixed by an assumed volume for each oxide, which the added thickness mostly repeats.", "note": "This is one small glass. Its step scatters from glass to glass by 0.6 to 1.2 V, depending on the layer, so only the mean of many is a prediction. A state's shares are as the DFT code divides it among the atoms, and another division would give other shares.", "zero_of_the_shifts": "The blank only adds HfO₂ to HfO₂, which should shift nothing, yet its vacuum step lies 0.26 ± 0.05 V from that of the stack with no layer, for an unknown cause. So the zero of these shifts is unsure by about that much, and those from the blank were mostly more negative than the measured ones.", "threshold_shift_of_all_cells_V": {"mean": -0.321, "standard_error": 0.074, "cells": 124, "mean_from_the_stack_with_no_layer": -0.041}, "r2SCAN": {"vacuum_step_hafnia_less_silica_eV": -0.452, "slab_gap_eV": 0.98, "highest_filled_state_shares": {"Si": 0.0, "O": 0.95, "Hf": 0.05, "Ca": 0.0, "U": 0.0}, "lowest_empty_state_shares": {"Si": 0.0, "O": 0.11, "Hf": 0.0, "Ca": 0.0, "U": 0.89}, "threshold_shift_V": -0.51, "largest_force_left_eV_per_angstrom": 0.1, "dopants": {"Ca": {"effective_coordination_number": 4.88, "oxygen_bond_angstrom": 2.363, "share_of_its_oxygens_on_Si": 0.58, "share_of_its_oxygens_on_Hf": 0.53}, "U": {"effective_coordination_number": 4.6, "oxygen_bond_angstrom": 2.022, "share_of_its_oxygens_on_Si": 0.15, "share_of_its_oxygens_on_Hf": 0.75}}, "Si_O_Si_bridges": 41, "oxygens_on_one_Si": 14, "O_O_bonds": 0}, "structure_from_the_learned_potentials": {"cell_angstrom": [10.5, 10.5, 29.0], "elements": "Si O Si O O Si Si O Si O O O O Si O Si O O O O Si O Si O O Si Si Si O O O O Si O O Si O O O Si O O O Si O Si O O O O O O O Si Si O O O O O O O Si Si Si O Si O O Si O O Hf Hf Hf Hf Hf O O O Hf Hf O Hf Hf O O O O O O Hf O O O O O O Hf Hf O Hf O O O O O O Hf O O O Hf O Hf O Hf Hf O O O O O Hf O Hf O O O O O Hf Hf O Hf Hf O O O O O O O O Ca U O O O U O O U O O O O U O Ca O O Ca O Ca O O O", "tags": "111100101001000000000101111000010101001010100010101100110001111111110011222122222111221121121212111112121112121222121121221212121221122121112122111111111111111111111111", "positions_angstrom": [[7.803, 5.089, 8.67], [8.075, 0.494, 10.135], [8.234, 1.16, 11.596], [8.128, 10.479, 12.762], [0.617, 8.298, 5.499], [5.634, 7.336, 8.179], [3.688, 6.489, 13.145], [6.863, 6.361, 8.629], [0.178, 8.677, 11.688], [8.092, 10.269, 7.575], [0.619, 5.64, 5.634], [4.43, 7.563, 12.141], [3.835, 1.949, 5.008], [0.667, 4.243, 6.464], [4.625, 6.351, 7.353], [8.202, 0.136, 5.98], [4.425, 3.103, 7.25], [7.179, 9.641, 5.168], [0.771, 4.534, 8.063], [8.822, 2.155, 8.209], [4.677, 1.736, 8.088], [9.659, 1.749, 12.046], [8.435, 2.931, 6.842], [5.006, 7.986, 9.536], [3.925, 6.464, 19.475], [1.234, 5.852, 11.706], [3.397, 0.638, 10.55], [1.352, 7.004, 6.094], [7.817, 1.752, 5.857], [5.42, 7.312, 5.007], [9.778, 3.491, 6.142], [0.282, 9.045, 10.114], [3.579, 0.453, 5.651], [1.521, 0.805, 14.923], [2.006, 3.444, 6.032], [5.095, 8.551, 11.054], [9.753, 10.49, 5.5], [1.272, 7.04, 7.728], [4.42, 10.044, 11.268], [5.799, 8.831, 5.573], [6.639, 8.715, 11.468], [2.869, 7.014, 5.546], [2.771, 1.606, 11.708], [7.788, 0.97, 8.623], [6.238, 1.427, 8.412], [0.658, 9.84, 5.996], [7.474, 4.217, 9.998], [2.009, 0.063, 5.442], [9.286, 5.833, 8.701], [0.725, 9.852, 7.605], [0.481, 1.202, 9.52], [0.712, 9.836, 12.713], [3.978, 0.544, 7.229], [3.627, 3.347, 5.854], [7.799, 8.853, 12.56], [2.524, 10.131, 9.64], [5.976, 8.555, 7.166], [4.214, 4.76, 5.255], [7.401, 4.099, 7.365], [2.782, 5.514, 12.147], [9.138, 8.252, 11.928], [4.036, 1.764, 9.561], [6.95, 3.886, 11.521], [0.426, 5.978, 8.674], [4.706, 8.413, 16.549], [4.67, 9.807, 15.722], [0.948, 10.244, 9.18], [0.99, 7.373, 12.17], [4.566, 9.791, 5.09], [4.319, 6.324, 5.75], [0.298, 4.689, 12.228], [4.598, 5.344, 13.885], [6.789, 4.443, 22.461], [9.376, 2.69, 23.56], [4.126, 9.692, 23.553], [5.647, 2.543, 19.712], [9.378, 9.69, 23.557], [8.229, 0.944, 23.985], [5.38, 6.191, 21.977], [2.658, 6.192, 22.172], [1.542, 4.443, 22.464], [5.812, 6.307, 19.674], [6.557, 8.04, 20.33], [0.004, 2.879, 19.796], [9.375, 6.189, 23.559], [5.42, 4.446, 23.936], [1.478, 7.966, 20.394], [3.659, 9.838, 19.53], [0.17, 7.945, 23.926], [3.209, 1.608, 16.909], [5.271, 3.872, 11.641], [1.542, 7.944, 22.456], [7.825, 8.931, 16.951], [8.228, 4.443, 23.988], [4.357, 1.215, 13.951], [0.169, 4.438, 23.934], [5.934, 0.572, 17.971], [5.987, 3.227, 17.776], [2.822, 7.973, 18.762], [2.463, 0.918, 18.757], [9.636, 6.653, 15.383], [6.791, 7.938, 22.458], [1.141, 5.95, 10.09], [2.655, 2.695, 22.176], [1.388, 9.653, 18.385], [3.797, 2.112, 19.627], [2.86, 7.39, 14.169], [0.131, 2.685, 21.978], [5.097, 1.286, 16.126], [7.91, 6.189, 22.166], [7.275, 5.222, 15.467], [5.376, 2.701, 21.976], [6.792, 0.943, 22.458], [2.655, 9.694, 22.164], [5.624, 9.737, 19.646], [5.418, 0.944, 23.925], [7.882, 7.395, 15.702], [10.176, 0.71, 13.837], [8.229, 7.936, 23.985], [7.081, 2.253, 11.765], [7.905, 2.695, 22.171], [2.979, 7.947, 23.983], [8.522, 2.696, 19.594], [4.126, 2.694, 23.562], [1.074, 1.018, 20.319], [1.54, 0.943, 22.458], [9.48, 7.801, 19.683], [2.979, 0.941, 23.984], [1.163, 4.42, 20.373], [0.128, 9.694, 21.972], [5.42, 7.943, 23.929], [10.492, 9.467, 19.821], [7.966, 3.95, 18.179], [2.978, 4.446, 23.993], [4.127, 6.194, 23.562], [0.229, 6.237, 19.719], [5.378, 9.689, 21.969], [6.55, 0.894, 20.39], [1.118, 4.324, 16.224], [6.46, 4.416, 20.237], [0.135, 6.188, 21.979], [5.243, 3.132, 15.134], [0.169, 0.938, 23.932], [7.902, 9.69, 22.176], [3.042, 9.718, 13.86], [5.468, 5.066, 16.065], [1.338, 6.705, 18.177], [7.628, 4.738, 12.632], [7.495, 8.23, 13.985], [1.379, 2.541, 15.881], [0.913, 2.201, 18.072], [2.518, 3.297, 14.08], [4.164, 3.041, 13.143], [9.532, 10.433, 15.48], [5.641, 7.293, 15.811], [3.141, 8.021, 16.745], [6.794, 5.788, 17.957], [8.182, 0.47, 17.028], [8.631, 2.536, 16.926], [9.322, 4.704, 13.982], [9.192, 0.096, 18.701], [7.004, 0.905, 15.531], [0.803, 2.776, 10.891], [9.688, 4.796, 18.755], [1.425, 6.656, 15.936], [5.208, 8.37, 18.111], [10.252, 2.602, 14.55], [3.779, 5.119, 16.672]]}, "structure_after_r2SCAN": {"cell_angstrom": [10.5, 10.5, 29.0], "elements": "Si O Si O O Si Si O Si O O O O Si O Si O O O O Si O Si O O Si Si Si O O O O Si O O Si O O O Si O O O Si O Si O O O O O O O Si Si O O O O O O O Si Si Si O Si O O Si O O Hf Hf Hf Hf Hf O O O Hf Hf O Hf Hf O O O O O O Hf O O O O O O Hf Hf O Hf O O O O O O Hf O O O Hf O Hf O Hf Hf O O O O O Hf O Hf O O O O O Hf Hf O Hf Hf O O O O O O O O Ca U O O O U O O U O O O O U O Ca O O Ca O Ca O O O", "tags": "111100101001000000000101111000010101001010100010101100110001111111110011222122222111221121121212111112121112121222121121221212121221122121112122111111111111111111111111", "positions_angstrom": [[7.822, 5.107, 8.638], [8.06, 0.49, 10.128], [8.207, 1.216, 11.556], [8.155, 10.575, 12.757], [0.617, 8.298, 5.499], [5.634, 7.336, 8.179], [3.584, 6.708, 13.054], [6.863, 6.361, 8.629], [0.08, 8.816, 11.643], [8.092, 10.269, 7.575], [0.619, 5.64, 5.634], [4.298, 7.794, 12.076], [3.835, 1.949, 5.008], [0.667, 4.243, 6.464], [4.625, 6.351, 7.353], [8.202, 0.136, 5.98], [4.425, 3.103, 7.25], [7.179, 9.641, 5.168], [0.771, 4.534, 8.063], [8.822, 2.155, 8.209], [4.677, 1.736, 8.088], [9.637, 1.86, 11.903], [8.435, 2.931, 6.842], [5.046, 8.052, 9.53], [3.872, 7.101, 19.208], [1.171, 5.976, 11.692], [3.307, 0.763, 10.524], [1.352, 7.004, 6.094], [7.817, 1.752, 5.857], [5.42, 7.312, 5.007], [9.778, 3.491, 6.142], [0.069, 9.281, 10.096], [3.579, 0.453, 5.651], [1.5, 1.101, 14.674], [2.006, 3.444, 6.032], [5.086, 8.714, 11.016], [9.753, 10.49, 5.5], [1.272, 7.04, 7.728], [4.409, 10.213, 11.202], [5.799, 8.831, 5.573], [6.605, 8.837, 11.525], [2.869, 7.014, 5.546], [2.653, 1.793, 11.612], [7.788, 0.97, 8.623], [6.238, 1.427, 8.412], [0.658, 9.84, 5.996], [7.602, 4.256, 9.998], [2.009, 0.063, 5.442], [9.282, 5.877, 8.598], [0.725, 9.852, 7.605], [0.56, 1.379, 9.36], [0.659, 9.939, 12.675], [3.978, 0.544, 7.229], [3.627, 3.347, 5.854], [7.751, 8.942, 12.654], [2.43, 10.171, 9.714], [5.976, 8.555, 7.166], [4.214, 4.76, 5.255], [7.401, 4.099, 7.365], [2.749, 5.65, 12.067], [9.098, 8.296, 12.041], [3.99, 1.832, 9.523], [6.994, 3.938, 11.491], [0.41, 5.983, 8.641], [4.557, 8.79, 16.38], [4.586, 10.065, 15.378], [0.894, 10.361, 9.149], [1.032, 7.554, 11.929], [4.566, 9.791, 5.09], [4.319, 6.324, 5.75], [0.226, 4.909, 12.351], [4.58, 5.602, 13.725], [6.634, 5.236, 22.268], [9.221, 3.483, 23.367], [3.971, 10.485, 23.36], [5.458, 3.414, 19.646], [9.224, 10.482, 23.364], [8.074, 1.736, 23.792], [5.225, 6.984, 21.784], [2.503, 6.985, 21.98], [1.387, 5.236, 22.271], [5.772, 7.094, 19.424], [6.441, 8.833, 20.132], [-0.076, 3.62, 19.606], [9.22, 6.981, 23.366], [5.265, 5.238, 23.743], [1.34, 8.692, 20.2], [3.565, 10.506, 19.311], [0.015, 8.738, 23.733], [3.091, 1.996, 16.656], [5.302, 3.993, 11.508], [1.388, 8.736, 22.263], [7.725, 9.484, 16.847], [8.073, 5.236, 23.795], [4.332, 1.498, 13.65], [0.014, 5.231, 23.741], [5.86, 1.096, 17.604], [5.888, 4.073, 17.718], [2.688, 8.605, 18.606], [2.376, 1.567, 18.598], [9.432, 6.944, 15.567], [6.636, 8.731, 22.265], [1.05, 5.829, 10.083], [2.5, 3.488, 21.983], [1.257, 10.341, 18.2], [3.656, 2.874, 19.361], [2.71, 7.554, 14.073], [-0.024, 3.478, 21.785], [4.961, 1.512, 15.76], [7.755, 6.982, 21.973], [7.108, 5.412, 15.516], [5.222, 3.494, 21.784], [6.638, 1.736, 22.265], [2.5, 10.486, 21.972], [5.519, 10.483, 19.418], [5.264, 1.737, 23.732], [7.714, 7.698, 15.962], [10.172, 0.909, 13.723], [8.074, 8.728, 23.792], [7.05, 2.306, 11.698], [7.75, 3.487, 21.978], [2.824, 8.739, 23.79], [8.458, 3.434, 19.378], [3.971, 3.487, 23.37], [0.963, 1.766, 20.111], [1.385, 1.735, 22.266], [9.346, 8.54, 19.454], [2.824, 1.734, 23.791], [1.046, 5.179, 20.19], [-0.027, 10.487, 21.779], [5.265, 8.736, 23.736], [10.352, 10.197, 19.628], [7.949, 4.618, 17.898], [2.824, 5.239, 23.8], [3.973, 6.986, 23.369], [0.054, 6.953, 19.562], [5.223, 10.481, 21.777], [6.335, 1.704, 20.13], [0.801, 4.691, 15.783], [6.354, 5.248, 20.089], [-0.02, 6.981, 21.786], [5.031, 3.423, 14.965], [0.014, 1.731, 23.739], [7.747, 10.483, 21.983], [2.937, 9.916, 13.642], [5.252, 5.348, 15.931], [1.231, 7.328, 18.055], [7.603, 4.775, 12.645], [7.388, 8.38, 14.081], [1.248, 2.878, 15.691], [0.861, 2.885, 17.839], [2.474, 3.594, 13.937], [4.051, 3.355, 12.946], [9.524, 10.884, 15.464], [5.427, 7.568, 15.758], [2.978, 8.517, 16.584], [6.962, 6.621, 17.772], [8.051, 1.015, 16.819], [8.503, 3.102, 16.693], [9.211, 4.976, 14.111], [9.006, 0.791, 18.558], [6.92, 1.349, 15.239], [0.657, 3.018, 10.69], [9.644, 5.477, 18.517], [1.293, 6.979, 15.879], [5.107, 8.982, 17.909], [10.172, 2.836, 14.378], [3.508, 5.415, 16.41]]}, "run_times": ["melt and quench of 2 cells with the learned potential PET-MAD, 64 runs (168 atoms): 3,967 to 7,503 s each on 4 vCPUs (AMD EPYC).", "r²SCAN relaxation, 128 runs (168 atoms): 435 to 2,648 s each on 16 vCPUs (AMD EPYC, Intel Xeon).", "HSE06 single point, 4 runs (168 atoms): 721 to 2,052 s each on 16 vCPUs (AMD EPYC, Intel Xeon)."]}